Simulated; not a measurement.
{"formula": "Sc3CuSi2", "space_group": "Pnma", "property": "relaxed structure and formation energy", "method": {"name": "r²SCAN", "program": "dft", "known_error": "On alloys and other crystals with few anions or none in our tests, it missed measured formation enthalpies by 0.05 eV per atom and volumes by 1.5% on average. Its competing phases and elements may have used any of our builds. Put on one zero, their energies agreed within 0.13 meV per atom in nine of ten, but about one magnetic run in fifty ended in another state."}, "notes": ["A learned potential took the relaxation's first steps, and DFT finished it. No distortion of lower symmetry was looked for, except any that an order of spins or orbitals brings, so the crystal may be unstable against one.", "The hull is built from a list of measured and predicted phases of these elements, in the same method. Most of those were relaxed by a learned potential and then loosely by DFT, which in a few left the potential's cell as it was.", "In our tests the cohesive energies of 22 transition metals missed by 0.4 eV per atom on average, and a compound carries its elements' errors in proportion.", "The states at the Fermi level are averaged over about 0.1 eV.", "A label such as Sc1 counts that element's sites, in the structure's order.", "The formation energy is relative to hcp Sc (ferromagnetic in r²SCAN, unlike the real metal; the moments lower that metal by about 40 meV per Sc atom), fcc Cu and diamond Si.", "Our list of phases has no other structure of this formula, so none was compared."], "structure": {"cell": {"a": 10.612, "b": 3.968, "c": 10.482}, "sites": [["Sc", "4c", 0.0544, 0.25, 0.1204], ["Sc", "4c", 0.212, 0.25, 0.8037], ["Sc", "4c", 0.3734, 0.25, 0.0655], ["Cu", "4c", 0.1317, 0.25, 0.3638], ["Si", "4c", 0.3085, 0.25, 0.5019], ["Si", "4c", 0.4804, 0.25, 0.814]], "relaxed_in": "r²SCAN", "before_relaxation": {"source": "a calculated one from the Alexandria database", "space_group": "Pnma", "cell": {"a": 10.654, "b": 4.001, "c": 10.387}, "sites": [["Sc", "4c", 0.0517, 0.25, 0.1207], ["Sc", "4c", 0.2105, 0.25, 0.8072], ["Sc", "4c", 0.3717, 0.25, 0.0694], ["Cu", "4c", 0.1309, 0.25, 0.3675], ["Si", "4c", 0.3095, 0.25, 0.5065], ["Si", "4c", 0.481, 0.25, 0.8147]]}}, "values": {"formation_energy_eV_per_atom": -0.699, "energy_above_hull_meV_per_atom": 30, "cohesive_energy_eV_per_atom": 4.92, "band_gap_eV": 0.0, "states_at_fermi_level_per_eV_per_atom": 0.58, "unenhanced_sommerfeld_coefficient_mJ_per_K2_per_mol_of_atoms": 1.36, "density_g_per_cm3": 3.83, "volume_Å3_per_atom": 18.39, "magnetic_order": "none", "dimensions_of_bonding": 3, "is_polar": false, "nearest_neighbours_Å": {"Cu–Si": 2.37, "Sc–Cu": 2.66, "Sc–Si": 2.75}, "neighbours": {"Sc1": "1 Cu at 2.68 Å, 5 Si (2 at 2.76, 2 at 2.86 and 1 at 2.91 Å) and 5 Sc (2 at 3.41, 1 at 3.43 and 2 at 3.54 Å)", "Sc2": "2 Cu at 2.66 Å, 5 Si (4 at 2.75 to 2.88 and 1 at 3.32 Å) and 5 Sc (1 at 3.23, 2 at 3.32 and 2 at 3.54 Å)", "Sc3": "5 Si (2 at 2.82, 2 at 2.85 and 1 at 2.87 Å), 3 Cu (1 at 2.84 and 2 at 2.90 Å) and 6 Sc at 3.23 to 3.61 Å", "Cu": "3 Si at 2.37 Å and 6 Sc at 2.66 to 2.90 Å", "Si1": "1 Cu at 2.37 Å and 8 Sc (7 at 2.76 to 2.91 and 1 at 3.32 Å)", "Si2": "2 Cu at 2.37 Å (114° apart) and 7 Sc at 2.75 to 2.87 Å"}, "shortest_distances_of_other_pairs_Å": {"Si–Si": 3.75, "Cu–Cu": 3.97}, "lowest_mixture_of_other_formulas": [{"formula": "Sc5Si3", "space_group": "P6_3/mcm", "share_of_atoms": 0.571, "formation_energy_eV_per_atom": -0.81, "structure_is_from": "the Materials Project"}, {"formula": "ScCuSi", "space_group": "P-62m", "share_of_atoms": 0.357, "formation_energy_eV_per_atom": -0.696, "structure_is_from": "the Materials Project"}, {"formula": "ScCu2", "space_group": "I4/mmm", "share_of_atoms": 0.071, "formation_energy_eV_per_atom": -0.245, "structure_is_from": "the Materials Project"}], "energy_above_that_mixture_meV_per_atom": 30}, "notes_on_the_results": {"notes": ["The relaxed crystal is itself among the listed phases, one from Alexandria.", "No lower state came from starting with parallel or opposed spins."]}, "run_times": {"relaxation_and_ground_state": ["The learned potential PET-MAD, first guess at the structure, which DFT may not use (24 atoms): 9 s on 4 vCPUs (AMD EPYC).", "r²SCAN single point, 4 runs: from 27 s (24 atoms, 108 k-points, light settings) to 2.8 min (48 atoms, 54 k-points, spin-polarised, light settings) on 4 vCPUs, summing to 5.1 min.", "r²SCAN single point, 11 runs (24 atoms, 96 k-points, light settings): from 13 s to 35 s (spin-polarised) on 16 vCPUs (AMD EPYC), summing to 4.6 min.", "r²SCAN relaxation (24 atoms, 90 k-points, 5 steps): 42 s on 4 vCPUs (AMD EPYC 9R45).", "r²SCAN single point with band energies (24 atoms, 96 k-points, bands at 129 k-points): 3 s on one H100 GPU.", "Together these used 97 vCPU-minutes and 3 s of an H100."]}}